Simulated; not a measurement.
{"formula": "CsCeCr2O8", "space_group": "C2/m", "property": "band gap", "method": {"name": "HSE06, without phonons or spin–orbit coupling", "program": "dft", "known_error": "We have no test on such magnets, and in our tests on 44 magnetic insulators of 3d metals HSE06 missed the measured gap by 0.7 eV on average."}, "notes": ["Coordinates of k are in the reciprocal axes of the conventional cell.", "The remaining notes are on the crystal's structure and ground state.", "r²SCAN+U can choose the wrong magnetic order, or give one to a crystal that really has none."], "caution": "The crystal's structure or ground state is in some doubt; see the notes after the results.", "values": {"band_gap_eV": 1.92, "gap_type": "direct", "valence_top_at": "Γ", "conduction_bottom_at": "Γ", "least_direct_gap_eV": 1.92, "sizes_of_the_largest_moments_within_atomic_spheres_μB": {"Ce": 0.94}}, "structure": {"cell": {"a": 9.247, "b": 5.903, "c": 8.916, "beta": 95.28}, "sites": [["Cs", "2a", 0, 0, 0], ["Ce", "2c", 0, 0, 0.5], ["Cr", "4i", 0.3843, 0, 0.7123], ["O", "4i", 0.253, 0, 0.5745], ["O", "4i", 0.3214, 0, 0.8736], ["O", "8j", 0.0155, 0.2698, 0.3036]], "relaxed_in": "r²SCAN+U (U = 1 eV on Ce and 1 eV on Cr)", "starting_structure": "a calculated one from the Alexandria database"}, "ground_state": {"method": "r²SCAN+U", "program": "dft", "energy_above_hull_meV_per_atom": 50, "band_gap_eV": 0.24, "magnetic_order": "ferromagnetic", "kind_of_order_is_decided_in_this_method": false}, "notes_on_the_results": {"notes": ["Both edges belong to the majority spin.", "The valence bands are as high at the zone-boundary point k = (1, 0, 0), to within 0.01 eV.", "The remaining notes are on the crystal's structure and ground state.", "The magnetic order is undecided, since the lowest states are too close to rank with confidence."]}, "run_times": {"this_property": ["HSE06 single point with band energies, 2 runs (12 atoms, 32 k-points, spin-polarised): 13 min (bands at 4 k-points) and 17 min (bands at 7 k-points) on 16 vCPUs (Intel Xeon)."]}}